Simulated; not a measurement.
{"step": "CH2CHCHO* → CHCHCHO* + H*", "face": "Cu(111)", "about": "Part of a network of reactions for the thermal atomic layer deposition of Cu on itself. The slab was cut from the crystal at rev-vdW-DF2's lattice (a = 3.608 Å), and is 6.2 Å thick, with its lowest 50% of atoms held. In rev-vdW-DF2's tests of this slab with Cl, CO and an adatom, a finer k-mesh than the energies' moved an energy of adsorption by up to 0.02 eV (1.4%), a wider cell (where the site was the same) by 0.03 eV (2.2%), and more held layers by 0.04 eV (3.0%), where the percentages are of those energies' mean size.", "method": "Plane-wave PAW DFT in our DFT code. rev-vdW-DF2 made the structures and vibrations, from starts that learned potentials proposed, and r²SCAN+rVV10, optB88-vdW and RPBE are single points on those structures. optB88-vdW is close kin to rev-vdW-DF2, so their agreement shows little, and RPBE has no dispersion, so it binds large fragments too weakly. A star marks what is adsorbed. Each fragment is alone in its cell on a clean face, where a film that grows is crowded and rough. Energies are electronic, with no zero-point energy unless they say so. The slab is Cu64, with its lowest 32 atoms held, in a cell of 0.90 nm² by 22.5 Å, with a dipole correction. Its k-mesh is 2×2 shifted for structures and 4×4 shifted for energies, which are extrapolated from a Gaussian smearing of 0.2 eV. Each energy had a search for lower electronic states. rev-vdW-DF2's also tested for a magnet, and the other methods have spin only where it found one. Wavenumbers are with the slab held still, so by the reduced mass the stretch of a bond to one of its atoms is too low, by up to about half where that atom is much the lighter. Reactants and products are each at their lowest found, and apart, from runs that aren't among those timed here. Free molecules and solids were relaxed in rev-vdW-DF2 too, in cells and meshes of their own, and each method has one cutoff for them and the slab. Atoms count as bonded within 1.22 times the sum of their covalent radii plus 0.1 Å, and hollows of different stacking aren't told apart.", "search": "The learned potential PET-MAD began 18 scans and 40 guesses with the bonds half made, and refined the lowest, which it also tried at 24 other places. Another learned potential climbed from 32 copies of the lowest tops. DFT tried 4 of the lowest paths, and a lower one may exist. Moves between sites and conformers are taken to be faster than the step. One calculator jumped between all these structures, which is the likely cause of any warning on its trajectory's energy.", "known_errors": ["Against 15 barriers of small molecules on Ru, Rh, Ir and NiAl, derived from measurements (three are those of functionals that match molecular beams, one of them RPBE), the mean absolute error was 0.41 eV (46% of the mean size) in rev-vdW-DF2, 0.50 (55%) in r²SCAN+rVV10, 0.35 (39%) in optB88-vdW and 0.16 (18%) in RPBE. On average rev-vdW-DF2 put the 7 from the gas 0.56 eV (77%) too low, the 5 splittings on the surface 0.29 eV (31%) too low and the 3 recombinations 0.28 eV (22%) too high. In rev-vdW-DF2, 29 differences between them of over 0.2 eV (0.87 on average) were 58% off, and 86% had the right sign. So rev-vdW-DF2 missed our pass mark (0.2 eV and 25%, with differences under 50% off and 85% right in sign). RPBE met it. Trends between faces are barely tested. No measured case had a halogen, a precursor or a large ligand, or was on Mo or a silicide.", "A random 162 steps were searched again on PET-MAD alone, about three times as hard and from another seed. In rev-vdW-DF2 its top was over 0.1 eV lower (about 14% of a typical barrier) in 24, and that much higher in 11. Only 10 of the lower ones were converged saddles that lead to the products, and those were at most 0.5 eV lower.", "As a test of the program alone, VASP made r²SCAN+rVV10 single points on the same structures for 1099 steps of smaller fragments without spin. Its barriers differed from our DFT code's by a mean 0.004 eV (0.6% of their mean size), and by at most 0.03."], "outcome": "The top is a saddle that was converged on DFT's forces, with a negative curvature along its mode. DFT relaxations from its two sides gave the structures before and after it. Those could stop at 0.05 eV/Å, so either may be a shelf and no true minimum.", "top_above_the_reactants_eV": {"rev-vdW-DF2": 1.28, "r²SCAN+rVV10": 1.33, "optB88-vdW": 1.33, "RPBE": 1.16, "range": "0.17 eV, 13% of their mean size (0.05 eV without RPBE)"}, "top_above_the_free_molecule_eV": {"rev-vdW-DF2": 0.46, "r²SCAN+rVV10": 0.02, "optB88-vdW": 0.53, "RPBE": 1.55, "range": "1.53 eV, 239% of their mean size (0.51 eV without RPBE)", "signs": "too near zero to tell"}, "reaction_energy_eV": {"rev-vdW-DF2": 0.55, "r²SCAN+rVV10": 0.53, "optB88-vdW": 0.58, "RPBE": 0.39, "range": "0.19 eV, 37% of their mean size (0.05 eV without RPBE)", "signs": "agree"}, "rates": {"about": "By transition-state theory, at kT/h over the highest in free energy of the top and the two sides, with no tunnelling, diffusion or count of equivalent paths. Where two fragments meet, a constant is per site, and is to be multiplied by both coverages. The adsorbate's atoms vibrate harmonically on a rigid slab, with imaginary modes and those under 50 cm⁻¹ raised to that, which understates the entropy of what is loosely bound.", "°C": [200, 300, 400], "forward": {"rev-vdW-DF2_zero_point_change_to_the_top_eV": -0.17, "rev-vdW-DF2_prefactor_over_the_top_at_300_°C_per_s": "1.6e+13", "log10_rate_constant_per_s": {"rev-vdW-DF2": [1.3, 3.4, 4.9], "r²SCAN+rVV10": [0.8, 3.0, 4.6], "optB88-vdW": [0.7, 3.0, 4.5], "RPBE": [2.6, 4.5, 5.9], "range": [1.9, 1.5, 1.4], "range_without_RPBE": [0.6, 0.4, 0.4]}}, "backward": {"rev-vdW-DF2_zero_point_change_to_the_top_eV": -0.03, "rev-vdW-DF2_prefactor_over_the_top_at_300_°C_per_s": "1.4e+13", "log10_rate_constant_per_s": {"rev-vdW-DF2": [5.6, 7.0, 7.9], "r²SCAN+rVV10": [4.9, 6.4, 7.5], "optB88-vdW": [5.4, 6.8, 7.8], "RPBE": [5.2, 6.7, 7.7], "range": [0.7, 0.6, 0.4], "range_without_RPBE": [0.7, 0.6, 0.4]}}, "from_the_gas": {"about": "Of an ideal gas that is trapped at every collision, and then either leaves or takes this step, on 15 sites a nm².", "collisions_per_site_and_s_at_10_Pa": [11000.0, 9800.0, 9000.0], "log10_chance_per_collision": {"rev-vdW-DF2": [-8.3, -7.6, -7.0], "r²SCAN+rVV10": [-3.6, -3.7, -3.7], "optB88-vdW": [-9.0, -8.1, -7.5], "RPBE": [-19.9, -17.1, -15.1], "range": [16.3, 13.4, 11.4], "range_without_RPBE": [5.4, 4.4, 3.8]}}}, "in_rev-vdW-DF2": {"apart": {"CH2CHCHO*": "C to 1 Cu (×2); O to 2 Cu", "CHCHCHO*": "C to 3 Cu; O to 1 Cu", "H*": "H to 3 Cu"}, "along_the_path": {"before": {"eV_against_the_top_on_the_structures_mesh": -1.24, "parting_C1–H2_Å": 1.1, "bonded": "C to 2 Cu; C to 1 Cu; O to 1 Cu"}, "top": {"eV_against_the_top_on_the_structures_mesh": 0.0, "parting_C1–H2_Å": 1.67, "bonded": "C to 3 Cu; H to 1 Cu; O to 1 Cu"}, "after": {"eV_against_the_top_on_the_structures_mesh": -0.62, "parting_C1–H2_Å": 2.85, "bonded": "C to 3 Cu; H to 3 Cu; O to 1 Cu"}}, "at_the_top": {"bonds_to_the_slab_Å": {"C1–Cu(s)": [2.03, 2.15, 2.35], "H2–Cu(s)": [1.58], "O8–Cu(s)": [1.96]}, "own_bonds_Å": {"C1–H3": 1.11, "C1–C4": 1.42, "C4–H5": 1.09, "C4–C6": 1.4, "C6–H7": 1.11, "C6–O8": 1.27}, "bader_charge_e": -0.74, "bader_charges_e": {"C1": -0.34, "H2": -0.09, "H3": 0.01, "C4": -0.03, "H5": 0.03, "C6": 0.77, "H7": 0.03, "O8": -1.12}, "work_function_eV": {"clean": 5.02, "with_it": 4.49}, "d_band_centre_of_the_bonded_atoms_when_clean_eV": -2.44, "largest_move_of_a_slab_atom_Å": 0.12, "wavenumbers_cm-1": "992i 60 78 120 190 245 304 339 416 502 732 769 921 935 994 1198 1244 1329 1423 1467 1521 2801 2928 3046", "structure_Å": "C1 0.00 0.00 1.61; H2 0.74 1.47 1.34; H3 -0.93 0.54 1.88; C4 0.44 -0.70 2.76; H5 -0.18 -0.66 3.66; C6 1.64 -1.42 2.91; H7 1.85 -1.82 3.92; O8 2.54 -1.65 2.03; Cu(s) -0.20 -1.53 0.11; Cu(s) -1.53 0.65 -0.05; Cu(s) 1.12 0.65 0.05; Cu(s) 2.44 -1.57 0.07"}}, "notes": ["In RPBE the reactant lies above the free molecule at this structure, so that method's rates here mean little.", "No barrier was sought between the gas and its adsorbed state."], "run_times": ["a search for a fragment's poses with the learned potential PET-MAD (72 atoms): 563 s on 16 vCPUs (AMD EPYC).", "a search for a step's saddles with the learned potential PET-MAD (72 atoms): 945 s on 16 vCPUs (AMD EPYC).", "rev-vdW-DF2 search for a saddle and its ends in our DFT code, with the learned potential PET-MAD choosing the steps, 2 runs (72 atoms): 667 to 698 s each on 16 vCPUs (AMD EPYC).", "rev-vdW-DF2 relaxation of a slab in our DFT code (64 atoms): 33 s on 16 vCPUs (AMD EPYC).", "rev-vdW-DF2 single point on a slab in our DFT code, with a search for lower electronic states, 3 runs (64 to 72 atoms): 61 to 1,261 s each on 16 vCPUs (AMD EPYC, Intel Xeon).", "r²SCAN+rVV10 single point on a slab in our DFT code, with a search for lower electronic states, 2 runs (64 to 72 atoms): 156 to 201 s each on 16 vCPUs (AMD EPYC).", "optB88-vdW single point on a slab in our DFT code, with a search for lower electronic states, 2 runs (64 to 72 atoms): 51 to 108 s each on 16 vCPUs (AMD EPYC, Intel Xeon).", "RPBE single point on a slab in our DFT code, with a search for lower electronic states, 2 runs (64 to 72 atoms): 42 to 70 s each on 16 vCPUs (AMD EPYC).", "searches for saddles and their ends with a learned potential, and not DFT (72 atoms): 30 s on one shared H100.", "rev-vdW-DF2 force constants of an adsorbate by finite differences in our DFT code, 2 runs (72 atoms): 238 to 262 s each on 16 vCPUs (AMD EPYC)."]}